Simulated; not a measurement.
{"formula": "GaSb0.756P0.244", "space_group": "F-43m", "property": "random alloy", "of": {"alloy": "GaSb1-xPx", "x": 0.244}, "method": {"name": "r²SCAN+rVV10 on a special quasirandom cell of 90 atoms, at 0 K and without the entropy of mixing; the gap is HSE06's without spin–orbit coupling, self-consistent on one k-point, plus what a dense mesh adds in the end members, and with degenerate band edges averaged", "program": "The DFT code, and icet 4.0 for the arrangement", "known_error": "In our tests on 14 alloys of tetrahedral semiconductors, the gap (with spin–orbit coupling, where that was calculated) was on average 0.2 eV narrower than the measured one (mostly at low temperature); and outside the nitrides the bowing was on average 0.1 eV off, and usually too small."}, "notes": ["A point with no name holds a band edge of an end member, and in the alloy may lie on a valley's slope.", "The distances are means over each shared site's 4 nearest atoms.", "Our list of phases has no other structure of this formula, so none was compared.", "Coordinates of k are in the reciprocal axes of the conventional cell."], "structure": {"cell": {"a": 5.937}, "sites": [["Ga", "4a", 0, 0, 0], [{"Sb": 0.756, "P": 0.244}, "4c", 0.25, 0.25, 0.25]], "relaxed_in": "r²SCAN+rVV10", "starting_structure": "one between the relaxed GaSb and GaP, both begun in the structure of GaSb, which is a calculated one from the Materials Project"}, "values": {"band_gap_eV": 1.03, "band_gap_with_spin_orbit_eV": 0.86, "gap_type": "direct", "valence_top_at": "Γ", "conduction_bottom_at": "Γ", "gaps_to_the_conduction_edge_at_other_points_eV": {"L": 1.18, "near k = (0.35, 0.35, 0.35)": 1.33, "near k = (0.85, 0, 0)": 1.43}, "bowing_at_this_x_eV": 1.81, "end_members_gaps_in_this_structure_eV": {"GaSb": 0.87, "GaP": 2.25}, "mixing_energy_meV_per_atom": 37.6, "interaction_parameter_eV_per_shared_site": 0.407, "formation_energy_eV_per_atom": -0.244, "density_g_per_cm3": 5.37, "volume_Å3_per_atom": 26.15, "volume_above_vegards_law_percent": -0.2, "mean_nearest_neighbour_distances_Å": {"Ga–Sb": 2.63, "Ga–P": 2.41}}, "ground_state": {"method": "r²SCAN+rVV10", "program": "dft", "energy_above_hull_meV_per_atom": 38}, "notes_on_the_results": {"notes": ["The gap with spin–orbit coupling is HSE06's, less the 0.17 eV that the coupling takes from r²SCAN+rVV10's gap in this cell.", "The bowing is of the gap at Γ, which is 0.87 eV in GaSb and 2.87 in GaP.", "The structure is the supercell's average, in GaSb's symmetry, and the atoms lie up to 0.33 Å from its sites. A learned potential took the relaxation's first steps, and DFT finished it.", "The formation energy is relative to α-Ga, black P (measured enthalpies start from red P or else from white P, which lies higher) and rhombohedral Sb."]}, "run_times": {"this_property": ["r²SCAN+rVV10 single point, 7 runs (2 atoms): from 2 s (6×6×6 k-mesh) to 8 s (9×9×9 k-mesh) on 4 vCPUs, summing to 34 s.", "r²SCAN+rVV10 relaxation, 2 runs (2 atoms, 4 steps): 3 s (6×6×6 k-mesh) and 8 s (7×7×7 k-mesh) on 4 vCPUs.", "r²SCAN+rVV10 relaxation (90 atoms, 2×2×2 k-mesh, 4 steps): 9.6 min on 16 vCPUs (AMD EPYC).", "r²SCAN+rVV10 single point with band energies, 7 runs (2 atoms): from 1 s (6×6×6 k-mesh, bands at 8 k-points) to 14 s (7×7×7 k-mesh, bands at 83 k-points) on 4 vCPUs, summing to 29 s.", "r²SCAN+rVV10 single point with band energies (90 atoms, 1 k-point, bands at 16 k-points): 12 min on 16 vCPUs (AMD EPYC).", "r²SCAN+rVV10+SOC single point with band energies, 4 runs (2 atoms): from 7 s (6×6×6 k-mesh, bands at 8 k-points) to 12 s (6×6×6 k-mesh, with a search for the band edges) on 4 vCPUs, summing to 35 s.", "r²SCAN+rVV10+SOC single point with band energies (90 atoms, 1 k-point, bands at 1 k-point): 11 min on 32 vCPUs (AMD EPYC).", "The learned potential PET-MAD, first guess at the structure, which DFT may not use (2 atoms): 12 s on 4 vCPUs (AMD EPYC).", "The learned potential PET-MAD, relaxations of the shaken end members, with the choice of their supercell (90 atoms): 49 s on 4 vCPUs (AMD EPYC).", "HSE06 single point with band energies, 4 runs (2 atoms, bands at 5 k-points): from 5 s (6×6×6 k-mesh) to 16 s (45 k-points) on 16 vCPUs (AMD EPYC), summing to 43 s.", "icet and the learned potential PET-MAD, search for a special quasirandom structure, and its relaxation to start DFT from (90 atoms): 39 s on 4 vCPUs (AMD EPYC).", "HSE06 single point with unfolded bands (90 atoms, 1 k-point, bands at 5 k-points): 74 min on 32 vCPUs (Intel Xeon).", "Together these used 52 vCPU-hours.", "Of these, the runs added for a random alloy's supercell used 52 vCPU-hours.", "Its runs, timed or not, include those on its pure end members."]}}